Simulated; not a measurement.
{"formula": "SbO(AsO4)", "space_group": "C2/c", "property": "band gap", "method": {"name": "HSE06, without phonons or spin–orbit coupling, but for the values that name the coupling", "program": "dft", "known_error": "In our tests on 31 oxides and halides of Zn, Cd, Ga, In, Ge, Sn or Sb, HSE06's gap was nearly always narrower than the measured one, by 0.55 eV on average."}, "notes": ["The change that spin–orbit coupling makes to the gap is from HSE06 made self-consistent with it."], "structure": {"cell": {"a": 6.75, "b": 8.569, "c": 7.14, "beta": 114.5}, "sites": [["Sb", "4a", 0, 0, 0], ["As", "4e", 0, 0.3209, 0.25], ["O", "4e", 0, 0.9178, 0.25], ["O", "8f", 0.1112, 0.2089, 0.1239], ["O", "8f", 0.1908, 0.4342, 0.4252]], "relaxed_in": "r²SCAN", "starting_structure": "a calculated one from the Open Quantum Materials Database"}, "values": {"band_gap_eV": 4.0, "gap_type": "direct", "valence_top_at": "Γ", "conduction_bottom_at": "Γ", "least_direct_gap_eV": 4.0, "band_gap_with_spin_orbit_eV": 4.0, "least_direct_gap_with_spin_orbit_eV": 4.0}, "ground_state": {"method": "r²SCAN", "program": "dft", "energy_above_hull_meV_per_atom": 9, "band_gap_eV": 2.87, "band_gap_with_spin_orbit_eV": 2.87, "magnetic_order": "none"}, "notes_on_the_results": {"notes": ["The remaining notes are on the crystal's structure and ground state.", "The crystal lies 9 meV per atom above another structure of this formula, one from the Materials Project in space group P2_12_12_1."]}, "run_times": {"this_property": ["HSE06 single point with band energies (14 atoms, 48 k-points, bands at 3 k-points): 18 s on 16 vCPUs (AMD EPYC).", "HSE06 single point (14 atoms, 3×3×3 k-mesh): 10 s on 16 vCPUs (AMD EPYC).", "HSE06+SOC single point (14 atoms, 3×3×3 k-mesh): 59 s on 16 vCPUs (AMD EPYC).", "Together these used 23 vCPU-minutes."]}}